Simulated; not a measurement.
{"reaction": "Zn(OMe)2 + HF → ZnF(OMe) + MeOH", "what": "Exchange of OMe in dimethoxozinc with HF, in the gas", "ligands": {"OMe": "methoxo"}, "about": "Each species is calculated as one uncharged molecule in vacuum, in its lowest form found, whatever its form in a real solid, liquid or vapour. Molecules are chosen to fill series, and some have never been made.", "series": ["Exchange of X in ZnX2 with HF, in the gas", "Exchange of OMe in Zn(OMe)2 with a co-reactant, in the gas"], "method": {"program": "The DFT code, in Gaussian basis sets, with all electrons and scalar relativity (X2C).", "structures": "Shapes, conformers and spins were searched with the learned potential OrbMol-v2. The lowest few of each spin were then relaxed in PBE0-D3(BJ), which also gave the harmonic vibrations. That used x2c-TZVPPall on C and H, and the energies' basis on other atoms.", "energies": "Single points on those structures, each with a search for lower electronic states, in x2c-TZVPPall (quadruple zeta from K on) with added diffuse functions, and with no counterpoise correction. Open shells are unrestricted, and so is a singlet where that lowers it. Each species has the spin that is lowest in ωB97M-V, which is the main method. ωB97M(2) is a double hybrid.", "CCSD(T)": "On restricted Hartree–Fock orbitals, in x2c-TZVPPall, plus MP2's change on going to x2c-QZVPPall with added diffuse functions. Hf to Hg instead have cc-pwCVTZ-PP and cc-pwCVQZ-PP, with core potentials. The valence is correlated, with any shells just under it, and the rest is frozen. It isn't extrapolated to a complete basis.", "thermal_terms": "An ideal gas at 1 bar, of rigid rotors with PBE0-D3(BJ)'s unscaled harmonic vibrations. The entropy of modes under about 100 cm⁻¹ is damped by Grimme's formula. Only one conformer counts, so entropies and free energies of floppy molecules are rough. All the methods share these terms, and the spin–orbit shift.", "charges_and_bond_orders": "Intrinsic charges and spin populations come from the DFT code's own form of intrinsic atomic orbitals, and bond orders are Wiberg–Mayer indices in similar orbitals.", "spin_orbit_coupling": "Only degenerate radicals' first-order lowering is counted, from their PBE0 orbitals, or for a free atom from the DFT code's built-in PBE atom."}, "check_against_measurements": "This reaction counts as unchecked, as the check had too few cases like it. On 30 measured exchange enthalpies (nearly all the mean, per ligand, of replacing all of a centre's halides, methyls or hydrides with HF or water), ωB97M-V is off by a mean of 5 kJ/mol (11%), and passes the marks that were set beforehand.", "check_of_the_search": "Of 139 random reactions that were searched again, with 2.5 times the effort and other random starts, 0 of 263 species and 2 of 32 saddles came out over 4 kJ/mol lower. The largest fall in a barrier was 41 kJ/mol (13%). The reaction enthalpies moved by a mean of 0.1 kJ/mol (0.04%). That leaves out 1 whose repeat hadn't ended.", "products_less_reactants": {"enthalpy_at_298_K_kJ_per_mol": {"ωB97M-V": -38.3, "PBE0-D3(BJ)": -35.8, "r²SCAN-D4": -36.7, "ωB97M(2)": -34.5, "CCSD(T)": -29.0}, "agreement": "The 5 values agree on its sign. They span 9 kJ/mol, or 24% of ωB97M-V's.", "its_parts_kJ_per_mol": {"ωB97M-V electronic energy": -41.9, "spin–orbit shift": 0.0, "PBE0-D3(BJ) zero-point energy": 7.1, "heating to 298 K": -3.6}, "PBE0-D3(BJ)_entropy_at_298_K_J_per_mol_K": 15, "ωB97M-V_Gibbs_energy_at_1_bar_kJ_per_mol": {"298 K": -43, "500 K": -47, "700 K": -52}, "D3(BJ)_dispersion's_part_of_PBE0's_value_kJ_per_mol": 2.5}, "barrier": {"path": "One step, in the reactant's spin, in which one molecule of the co-reactant binds to the centre, and passes a hydrogen to the leaving ligand's donor atom. No other mechanism was searched, and one may be faster. Any complex of the two reactants isn't calculated here. Where a Lewis acid meets a base such as NH3 or H2O, the barrier from their complex can be higher by 100 kJ/mol or more.", "search": "It's the lowest found in 24 tries with the learned potential OrbMol-v2, refined in PBE0-D3(BJ). Only the potential's own saddle, which lies close by, was followed downhill to both sides.", "check_against_measurements": "This kind of step is unchecked, as the check had no such case. A check on 9 measured activation energies (of β-hydride elimination from alkyls of B, Al and Ga, and of the decay of SiH4, Si2H6 and GeH4) missed its marks, as only 5 gave a saddle in PBE0. With ωB97M-V added for such saddles, 9 of the same cases give one, and ωB97M-V is off by a mean of 10 kJ/mol (6.3%), and most on Si2H6, whose saddle lies under its products. Its changes between like molecules are 83% off, and too few are clear for a verdict.", "notes": ["The saddle lies below the separate reactants, which first bind to each other.", "In enthalpy the saddle lies below the separate products, so parting those takes more than this barrier."], "from_the_separate_reactants_to_the_saddle_without_tunnelling": {"enthalpy_at_298_K_kJ_per_mol": {"ωB97M-V": -50.6, "PBE0-D3(BJ)": -53.0, "r²SCAN-D4": -59.0, "ωB97M(2)": -46.5, "CCSD(T)": -50.9}, "agreement": "The 5 values agree on its sign. They span 12 kJ/mol, or 25% of ωB97M-V's.", "its_parts_kJ_per_mol": {"ωB97M-V electronic energy": -47.4, "spin–orbit shift": 0.0, "PBE0-D3(BJ) zero-point energy": 2.3, "heating to 298 K": -5.5}, "PBE0-D3(BJ)_entropy_at_298_K_J_per_mol_K": -139, "ωB97M-V_Gibbs_energy_at_1_bar_kJ_per_mol": {"298 K": -9, "500 K": 20, "700 K": 50}, "D3(BJ)_dispersion's_part_of_PBE0's_value_kJ_per_mol": -3.9}, "saddle_in_PBE0-D3(BJ)": {"imaginary_wavenumber_cm⁻¹": 324, "breaking": [{"bond": "F–H", "length_Å": 1.104, "order": 0.42}, {"bond": "Zn–O", "length_Å": 1.865, "order": 0.31}], "forming": [{"bond": "O–H", "length_Å": 1.256, "order": 0.39}, {"bond": "Zn–F", "length_Å": 2.134, "order": 0.1}], "moving_hydrogen's_intrinsic_charge_e": 0.41, "centre's_intrinsic_charge_e": 1.47, "atoms_Å": "Zn 0.000 0.000 0.000; C 2.380 -1.387 -1.055; O 1.247 -1.370 -0.214; H 2.074 -1.358 -2.103; H 3.049 -0.542 -0.863; H 2.934 -2.313 -0.886; C -1.829 2.002 0.615; O -1.256 1.179 -0.370; H -2.332 1.431 1.405; H -1.096 2.662 1.095; H -2.581 2.636 0.135; F 0.921 -0.525 1.852; H 1.337 -1.108 1.011"}}, "rates": {"method": "Transition-state theory for this one path, with no tunnelling or recrossing, for a free precursor molecule in 100 Pa of the co-reactant. It's capped where the step or its reverse would outrun the collisions of hard spheres 5 Å across. Where the two bind by over about 90 kJ/mol, most of the precursor can be held as their complex, and reacts more slowly than this. It's the forward rate alone, in the high-pressure limit, so a small molecule at a reactor's pressure can be far slower, and a surface far faster. The rates aren't checked against measurements, and an error of 10 kJ/mol changes one 8-fold at 300 °C. The methods share their entropies, whose error can be tenfold too, and isn't in the spread.", "200 °C": "In every method it's at the cap that the reactants' meeting sets, 10^7.0 per s, so the energies don't limit it.", "300 °C": {"log10_of_the_rate_per_s": {"ωB97M-V": 6.9, "PBE0-D3(BJ)": 6.9, "r²SCAN-D4": 6.9, "ωB97M(2)": 6.9, "CCSD(T)": 6.9}, "spread_across_methods_in_powers_of_ten": 0.0, "at the cap that the reactants' meeting sets": ["ωB97M-V", "PBE0-D3(BJ)", "r²SCAN-D4", "CCSD(T)"]}, "400 °C": {"log10_of_the_rate_per_s": {"ωB97M-V": 6.6, "PBE0-D3(BJ)": 6.8, "r²SCAN-D4": 6.9, "ωB97M(2)": 6.3, "CCSD(T)": 6.6}, "spread_across_methods_in_powers_of_ten": 0.6, "at the cap that the reactants' meeting sets": ["r²SCAN-D4"], "in_ωB97M-V": {"set_by": "the saddle", "ΔH_kJ_per_mol": -52, "log10_of_the_prefactor_of_exp(−ΔH/RT)_per_s": 2.5}}}, "species": [{"species": "Zn(OMe)2", "name": "dimethoxozinc", "formula": "C2H6O2Zn", "spin": "singlet", "starts_relaxed": {"by the learned potential": 32, "by DFT, until clearly higher": 1}, "in_PBE0-D3(BJ)": {"bonds_to_the_centre": [{"ligand": "OMe", "count": 2, "distances_Å": {"Zn–O": 1.752}, "bond_order": 0.48, "relaxed_force_constant_N_per_m": 369, "ligand's_intrinsic_charge_e": -0.71}], "angles_degrees": {"O–Zn–O": [174]}, "centre's_charge_e": {"intrinsic": 1.42, "Bader": 1.23}, "dipole_moment_D": 1.25, "highest_filled_level_eV": -7.48, "orbital_gap_eV": 6.46, "zero_point_energy_kJ_per_mol": 217.2, "entropy_at_298_K_J_per_mol_K": 368, "strongest_harmonic_infrared_bands_[cm⁻¹,km/mol]": [[692, 70], [1131, 437], [2986, 219], [3038, 110], [3071, 78]], "atoms_Å": "Zn 0.000 0.000 0.000; C 2.428 -1.155 -0.774; O 1.271 -1.205 0.018; H 2.208 -1.199 -1.848; H 3.033 -0.258 -0.591; H 3.047 -2.024 -0.530; C -1.634 2.079 0.910; O -1.383 1.075 -0.038; H -1.775 1.681 1.922; H -0.839 2.833 0.953; H -2.558 2.592 0.627"}}, {"species": "HF", "name": "hydrogen fluoride", "formula": "HF", "smiles": "F", "spin": "singlet"}, {"species": "ZnF(OMe)", "name": "fluoro(methoxo)zinc", "formula": "CH3FOZn", "spin": "singlet", "starts_relaxed": {"by the learned potential": 32, "by DFT, until clearly higher": 3}, "in_PBE0-D3(BJ)": {"bonds_to_the_centre": [{"ligand": "F", "count": 1, "distances_Å": {"Zn–F": 1.725}, "bond_order": 0.38, "relaxed_force_constant_N_per_m": 417, "ligand's_intrinsic_charge_e": -0.78}, {"ligand": "OMe", "count": 1, "distances_Å": {"Zn–O": 1.746}, "bond_order": 0.51, "relaxed_force_constant_N_per_m": 378, "ligand's_intrinsic_charge_e": -0.69}], "angles_degrees": {"F–Zn–O": [175]}, "centre's_charge_e": {"intrinsic": 1.47, "Bader": 1.3}, "dipole_moment_D": 1.91, "highest_filled_level_eV": -7.87, "orbital_gap_eV": 6.45, "zero_point_energy_kJ_per_mol": 113.9, "entropy_at_298_K_J_per_mol_K": 319, "strongest_harmonic_infrared_bands_[cm⁻¹,km/mol]": [[174, 36], [743, 94], [1130, 198], [2995, 93], [3049, 49]], "atoms_Å": "Zn 0.000 0.000 0.000; F 1.155 -1.162 -0.542; C -1.352 1.762 1.692; O -1.224 1.171 0.422; H -1.552 1.028 2.481; H -0.466 2.339 1.981; H -2.200 2.451 1.658"}}, {"species": "MeOH", "name": "methanol", "formula": "CH4O", "smiles": "CO", "spin": "singlet"}], "run_times": ["search over shapes, conformers and spins, with the learned potential OrbMol-v2, 4 runs (2 to 11 atoms): 10 to 32 s each on 4 vCPUs (AMD EPYC, Intel Xeon).", "PBE0-D3(BJ) relaxations and vibrations, in the DFT code, 4 runs (2 to 11 atoms): 4 to 116 s each on 4 vCPUs (AMD EPYC).", "single points in four functionals, with PBE0's charges and bond orders, in the DFT code, 5 runs (2 to 13 atoms): 9 to 92 s each on 4 vCPUs (AMD EPYC).", "CCSD(T) in a triple-zeta basis, and MP2 in a quadruple-zeta one, in the DFT code, 2 runs (11 to 13 atoms): 43 to 128 s each on 16 vCPUs (AMD EPYC).", "CCSD(T) in a triple-zeta basis, and MP2 in a quadruple-zeta one, in the DFT code, 2 runs (2 to 6 atoms): 3 to 5 s each on 4 vCPUs (AMD EPYC).", "CCSD(T) in a triple-zeta basis, and MP2 in a quadruple-zeta one, in the DFT code (7 atoms): 34 s on 8 vCPUs (AMD EPYC).", "search for the saddle point, with the learned potential OrbMol-v2 (13 atoms): 107 s on 4 vCPUs (Intel Xeon).", "PBE0-D3(BJ) saddle search and vibrations, in the DFT code (13 atoms): 111 s on 4 vCPUs (AMD EPYC)."]}